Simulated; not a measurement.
{"formula": "NbV3Mo4", "space_group": "P4/mmm", "property": "optical response and colour of a metal", "method": {"name": "r²SCAN", "program": "dft", "known_error": "In our tests on 21 metals, its reflectance near 633 nm missed the measured one by 4 percentage points in the median, but by 19 to 28 in copper, TiN and AuAl₂, and in an earlier test by 38 in VN."}, "notes": ["The spectrum is that of independent particles, without local fields or spin–orbit coupling. The free electrons' damping isn't calculated, but taken as 0.1 eV. The transitions between bands are smeared by 0.1 eV, and their lifetimes, which would smooth peaks and dips, are left out.", "A reflectance is a flat surface's at normal incidence, and the colour is that of its mirror reflection in daylight. They and ε are means over polarisations. The film is free-standing and has that mean ε, and the sunlight is AM1.5G. The sphere is far smaller than the wavelength, and a value for a range is a mean over photon energy.", "The lowest plasmon is taken as the first energy at which ε₁ rises through zero with an ε₂ under 2, or under 5 if that zero is sharp. The strongest peak of energy loss can lie far higher. Over 8 eV ε₁ often grazes zero, so the plasmon can be many eV wide, and another zero could have counted. Its energy hasn't been tested against measurement."], "values": {"unscreened_plasma_energy_of_free_electrons_eV": 7.58, "polarisation_of_plasmon_and_onset": "none, as they are those of the mean ε", "lowest_plasmon_eV": 11.25, "interband_onset_eV": null, "reflectance_percent": {"450 nm": 57, "550 nm": 61, "633 nm": 60, "650 nm": 60}, "permittivity_at_633_nm": {"ε1": -1.1, "ε2": 28}, "interband_ε2": {"0.5 eV": 66, "0.75 eV": 40, "1 eV": 30, "1.25 eV": 30, "1.5 eV": 30, "2 eV": 28, "3 eV": 22, "5 eV": 16}, "plasmonic_quality_−ε1/ε2_at_633_nm": 0.04, "colour_CIELAB": {"L*": 82, "a*": -2, "b*": 3, "C*": 4}, "sunlight_absorbed_by_an_opaque_piece_percent": 32, "daylight_through_a_10_nm_film_percent": 14, "width_of_hyperbolic_range_eV": 0.0, "absorption_of_a_small_sphere_in_water_um2_per_um3": {"400 to 700 nm": 10, "700 to 1350 nm": 3.9}, "mean_interband_ε2_from_800_to_2500_nm": 36}, "structure": {"cell": {"a": 4.384, "c": 6.201}, "sites": [["Nb", "1a", 0, 0, 0], ["V", "1b", 0, 0, 0.5], ["V", "1c", 0.5, 0.5, 0], ["V", "1d", 0.5, 0.5, 0.5], ["Mo", "4i", 0, 0.5, 0.2554]], "relaxed_in": "r²SCAN", "starting_structure": "a calculated one from the Alexandria database"}, "ground_state": {"method": "r²SCAN", "program": "dft", "energy_above_hull_meV_per_atom": 28, "magnetic_order": "none"}, "notes_on_the_results": {"notes": ["The free electrons' plasma energy is 7.58 eV (7.6 across c and 7.5 along c). The mean ε₁ first rises through zero at 3.50 eV, but with an ε₂ of 20 that is too damped to count as a plasmon. The lowest zero that is sharp, or has little loss, is the plasmon at 11.25 eV.", "Up to 8 eV, the mean ε₂ of the transitions between bands has a local peak of 26 at 4.1 eV. It is already over 1 at 0.3 eV, the lowest energy that is looked at, so no onset is given. A clear window, in which it stays under 1 just above the plasmon, is looked for only where the plasmon lies under 5 eV.", "The absorption of a small sphere of it in water has no strong, clear peak between 0.5 and 5 eV, but rises to 24 μm² per μm³ by 5 eV. The sphere's plasmon needs ε₁ near −3.5 and a small ε₂.", "From 2.88 eV to 3.04 eV, ε₁ is negative for one polarisation and positive for another. But to count as hyperbolic it has to be larger in size than ε₂ in both, and no such range is 0.05 eV wide. Within that stretch it comes nearest at 2.96 eV, where ε is −0.98 + 22i across c and 0.44 + 22i along c."]}, "run_times": {"this_property": ["r²SCAN single point with independent-particle optics (8 atoms, 490 k-points, 245-point k-mesh for the optics, 133 bands, k·p interpolation between the k-points): 68 s on 4 vCPUs (AMD EPYC)."]}}